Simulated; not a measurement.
{"formula": "AlPO4", "space_group": "P3_121", "property": "point defect", "of": {"defect": "Pm on Al's site"}, "method": {"name": "r²SCAN supercell at one k-point, searched from several starting structures in PBEsol, corrected for its size, and set against HSE06's band edges, with the 4f electrons of Pm held in the core, as many as Pm³⁺ has", "program": "VASP 6.6.1, with our DFT code for the band edges and the permittivity, and pydefect 0.10.1 for the correction", "known_error": "This sort of defect wasn't checked systematically, but donors' levels deeper than 0.1 eV were 0.4 eV from measured ones on average, and anion vacancies' 0.6 eV; any level at which the 4f shell of Pm gains or loses an electron is missing, and so is any charge that needs one; formation energies were 0.5 eV off for Schottky and Frenkel pairs, nearly all in halides, and a like calculation of neutral oxygen vacancies was 0.8 eV off."}, "notes": ["An electron that might trap itself beside it wasn't sought. Only the nearest neighbours are listed, so longer bonds may be left out.", "The remaining notes are on the crystal's structure and ground state.", "The gap in r²SCAN is typically 20 to 30% too narrow, by our tests."], "caution": "Some of these results are doubtful; see the notes after them.", "structure": {"cell": {"a": 4.952, "c": 10.972}, "sites": [["Al", "3a", 0.4658, 0, "1/3"], ["P", "3b", 0.4659, 0, "5/6"], ["O", "6c", 0.1229, 0.7069, 0.2694], ["O", "6c", 0.1557, 0.7413, 0.7833]], "relaxed_in": "r²SCAN", "starting_structure": "a measured one from the Crystallography Open Database"}, "values": {"stable_charges": null, "transition_levels": null, "formation_energy_with_fermi_level_at_valence_band_top_eV": null, "formation_energy_with_fermi_level_in_mid_gap_eV": null}, "ground_state": {"method": "r²SCAN", "program": "our DFT code", "energy_above_hull_meV_per_atom": 0, "magnetic_order": "none"}, "notes_on_the_results": {"notes": ["Charges from +2 to −2 were calculated, in a supercell of 72 atoms whose images lie 9.9 Å apart. There, at one mean-value k-point, away from Γ, VASP relaxed 15 defect structures with PBEsol, and then, with r²SCAN, the best at each charge that the defect held. A relaxation stops, often at its first step in the second functional, once it is predicted to gain under 4 meV more in the first or 8 meV in the second, and that gain is counted. One that runs out of steps may have up to 50 meV left. The size correction (after Kumagai and Oba) uses a static permittivity of 4.5.", "The band edges are HSE06's, by our DFT code, 7.7 eV apart. Aligned by the mean electrostatic potential, HSE06's valence-band top lies 0.88 eV below r²SCAN's, and its conduction-band bottom 0.31 eV above r²SCAN's, whose gap is 6.53 eV with the supercell's settings. Unless it is said below, a deep level stays put while those edges move, so its depth changes by that edge's shift.", "The defect's levels aren't settled, since at a charge of +2 the whole cell rearranged. Started from the same rearrangement, the perfect supercell gains nothing that matters in PBEsol, so the rearrangement is the defect's own, and reaches too far for this cell.", "The study goes on without counting those runs of the defect, so none of the numbers below is settled. That leaves no calculated state at a charge of +2, though one there may be stable. It may lie far lower, so any formation energy below may be far too high, and any charge beyond those that were calculated is a guess. As the Fermi level rises through the gap, the defect's charge goes from +1 to 0. (+1/0) lies 1.93 eV above the valence-band top and 5.78 eV below the conduction-band bottom: its hole traps itself on a single O (one with 1 P and 1 Pm neighbours). That comes from the closed shell's own orbital, counted from the band edge, which avoids the self-interaction that spreads such a carrier. This level moves with that edge, so HSE06's shift is no part of its depth. This study doesn't try the perfect crystal, which may trap a hole as deeply by itself.", "At a charge of 0, it has 4 O at 2.19 to 2.22 Å, where Al had 4 O at 1.74 Å. At a charge of +1 the defect has the trapped hole. 82% of its orbital is on one O, with 12% on another O nearby. The first O's bond to P, of 1.52 Å, lengthens by 0.05 Å, and its bond to Pm, of 2.22 Å, lengthens by 1.05 Å. The O moves 0.49 Å relative to those neighbours.", "Formation energy, not settled: 2.38 eV with the Fermi level in mid-gap (0.45 eV at the valence-band top and 2.38 eV at the conduction-band bottom), under the conditions of growth that favour the defect most, with chemical potentials, counted from the elements at 0 K, of −9.92 eV for Pm and −7.49 eV for Al, in equilibrium with solid PmPO₄ (structure by analogy).", "At a charge of +1 the defect can capture an electron from the conduction-band bottom, which frees 5.78 eV. Its luminescence isn't settled, since its levels aren't, so these numbers are only for information. The atoms then move, by 18.2 amu^½ Å in mass-weighted distance, and give 2.22 eV to phonons, so the emission peaks at 3.56 eV. Of that relaxation, 0.38 eV is the correction for the cell's size, mostly for the ions' polarisation beyond it. The motion and its forces are only those within the cell. By the forces that set off that motion, the phonons' mean energy is 72 meV, and so the Huang–Rhys factor is 31. That makes the band 0.94 eV wide at half its height in the cold, and 1.00 eV at 300 K. The two states' parabolas cross 1.4 eV up, which is the classical barrier to capture without light. Any error in HSE06's gap passes into these energies.", "At a charge of +2 at least one starting structure didn't settle, or rearranged the whole cell, and is left out. The 4f electrons of Pm are held in the core, so any band edge, level or trapping that they would bring is left out.", "These further numbers aren't settled. A state at a charge of +2 isn't counted, since the whole cell rearranged. If it is counted, then by r²SCAN's own states, at +2, 0, −1 and −2, without the trapped one, the uncounted state at a charge of +2 misses being stable by 0.04 eV."]}, "run_times": {"this_property": ["Our DFT code, r²SCAN single point (18 atoms, 75 k-points): 11 s on 4 vCPUs (AMD EPYC).", "Our DFT code, HSE06 single point with band energies (18 atoms, 36 k-points, bands at 1 k-point): 36 s on 16 vCPUs (AMD EPYC).", "Our DFT code, r²SCAN single point with band energies (18 atoms, 108 k-points, bands at 4 k-points): 8 s on 4 vCPUs (AMD EPYC).", "Our DFT code, r²SCAN DFPT Γ-point phonons, permittivity and Born charges with their ground state (18 atoms, 75 k-points, further k-points of its own for the field's response): 34 s on 16 vCPUs (AMD EPYC).", "pydefect, finite-size charge corrections, 21 runs: 2 to 3 s each on 4 vCPUs (AMD EPYC), summing to 46 s.", "Its runs, timed or not, include those on the perfect crystal, and any on an element, but not those behind its hull of competing phases."]}}